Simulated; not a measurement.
{"formula": "Ag5Sb", "space_group": "P-62m", "property": "Bader charges", "method": {"name": "r²SCAN, with Bader's analysis of the density", "program": "our DFT code", "known_error": "In our tests on over 100 crystals, our DFT code's and VASP's mean charges of an element differed by 0.01 e in the median, and by about 0.3 e at most, in perchlorates, where our DFT code's match a calculation with all the electrons."}, "notes": ["A Bader charge is not an oxidation state: in a salt it's usually smaller, and in an alloy it also counts how the atoms share the space.", "Our own script averages the atoms' charges, and gives any maximum of the density on a bond between two like atoms of a non-metal or metalloid to those atoms.", "Electrons between the atoms, as in an electride, count as an atom's unless the density has a maximum there.", "The values leave out spin–orbit coupling."], "caution": "The crystal's structure or ground state is in some doubt; see the notes after the results.", "structure": {"cell": {"a": 5.219, "c": 4.74}, "sites": [["Ag", "2c", "1/3", "2/3", 0], ["Ag", "3g", 0.3435, 0, 0.5], ["Sb", "1a", 0, 0, 0]], "relaxed_in": "r²SCAN", "starting_structure": "a calculated one from the Alexandria database"}, "values": {"mean_charges_e": {"Ag": 0.0, "Sb": 0.02}, "mean_basin_volumes_Å3": {"Ag": 17.9, "Sb": 22.5}}, "ground_state": {"method": "r²SCAN", "program": "our DFT code", "energy_above_hull_meV_per_atom": 44, "magnetic_order": "none"}, "notes_on_the_results": {"notes": ["The remaining notes are on the crystal's structure and ground state.", "Another structure of this formula, one from Alexandria in space group Cmmm, lies 6 meV per atom below the crystal."]}, "run_times": {"this_property": ["Our DFT code, r²SCAN single point with Bader charges (6 atoms, 1,100 k-points): 24 s on 4 vCPUs (AMD EPYC)."]}}